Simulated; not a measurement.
{"formula": "Sc4Co3", "space_group": "R-3m", "property": "Bader charges", "method": {"name": "r²SCAN, with Bader's analysis of the density", "program": "our DFT code", "known_error": "In our tests on over 100 crystals, our DFT code's and VASP's mean charges of an element differed by 0.01 e in the median, and by about 0.3 e at most, in perchlorates, where our DFT code's match a calculation with all the electrons."}, "notes": ["Sites are numbered by element in the order of the structure's list, and are given only where an element's atoms differ by 0.05 e or more.", "A Bader charge is not an oxidation state: in a salt it's usually smaller, and in an alloy it also counts how the atoms share the space.", "Our own script averages the atoms' charges, and gives any maximum of the density on a bond between two like atoms of a non-metal or metalloid to those atoms.", "Electrons between the atoms, as in an electride, count as an atom's unless the density has a maximum there.", "The remaining notes are on the crystal's structure and ground state.", "r²SCAN puts the magnetic metals Cr, Fe and Co too low in energy beside many of their compounds, so one that has been made can seem unstable, most of all where that element is among its competing phases.", "r²SCAN can give a metal moments that are too large, or that the real one lacks, and can choose the wrong order."], "caution": "The crystal's structure or ground state is in some doubt; see the notes after the results.", "structure": {"cell": {"a": 4.408, "c": 21.427}, "sites": [["Sc", "6c", 0, 0, 0.1259], ["Sc", "6c", 0, 0, 0.377], ["Co", "3a", 0, 0, 0], ["Co", "6c", 0, 0, 0.2536]], "relaxed_in": "r²SCAN", "starting_structure": "a calculated one from the Alexandria database"}, "values": {"mean_charges_e": {"Sc": 1.34, "Co": -1.78}, "charges_of_unlike_sites_e": {"Sc1": 1.31, "Sc2": 1.37, "Co1": -1.34, "Co2": -2.0}, "mean_basin_volumes_Å3": {"Sc": 12.3, "Co": 23.7}}, "ground_state": {"method": "r²SCAN", "program": "our DFT code", "energy_above_hull_meV_per_atom": 108, "magnetic_order": "antiferromagnetic"}, "notes_on_the_results": {"notes": ["The remaining notes are on the crystal's structure and ground state.", "In its magnetic order, a distortion strains the crystal by up to 1.0% and shifts atoms by up to 0.02 Å, which is averaged out in the structure that is given."]}, "run_times": {"this_property": ["Our DFT code, r²SCAN single point with Bader charges, 2 runs (14 atoms, 384 k-points, spin-polarised): 66 to 94 s each on 16 vCPUs (AMD EPYC)."]}}